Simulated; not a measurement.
{"formula": "SbPoCl", "space_group": "P3m1", "property": "relaxed structure and formation energy", "method": {"name": "r²SCAN+rVV10", "program": "our DFT code", "known_error": "On layered crystals in our tests, it missed measured formation enthalpies by 0.08 eV per atom and volumes by 1.9% on average."}, "notes": ["A learned potential took the relaxation's first steps, and DFT finished it. No distortion of lower symmetry was looked for, except any that an order of spins or orbitals brings, so the crystal may be unstable against one.", "The values with spin–orbit coupling rest on a further run, with no atom moved. All the others leave it out. In our tests on six compounds, our DFT code and VASP differed by 0.01 eV per atom on average in the coupling's effect on the formation energy.", "The hull is built from a list of measured and predicted phases of these elements, in the same method. Most of those were relaxed by a learned potential and then loosely by DFT, which in a few left the potential's cell as it was.", "Without spin–orbit coupling, which lowers free atoms of Tl, Pb, Bi and Po, the cohesive energy is too high.", "The density takes Po's mass number as 209.", "Nearly all the compounds of Po from which the hull is built are copies of like elements' compounds, so a missing competing phase is likelier than usual.", "Polonium has no stable isotope, so this crystal is radioactive.", "Its two gaps alone don't show whether spin–orbit coupling has inverted the bands.", "Without spin–orbit coupling, the gap in r²SCAN+rVV10 of a compound of Pb, Bi or Po can be far wider than the real one, as it is in PbTe and Bi₂Te₃.", "With spin–orbit coupling a gap in r²SCAN+rVV10 is usually too narrow, unless the bands are inverted, so it needn't be nearer the real one than the gap without."], "caution": "Some of these results are doubtful; see the notes after them.", "values": {"formation_energy_eV_per_atom": -0.517, "energy_above_hull_meV_per_atom": 0, "cohesive_energy_eV_per_atom": 2.7, "band_gap_eV": 0.64, "gap_is_direct": true, "least_direct_gap_eV": 0.64, "density_g_per_cm3": 6.4, "volume_Å3_per_atom": 31.65, "magnetic_order": "none", "formation_energy_with_spin_orbit_eV_per_atom": -0.475, "band_gap_with_spin_orbit_eV": 0.13, "least_direct_gap_with_spin_orbit_eV": 0.13, "dimensions_of_bonding": 2, "is_polar": true, "nearest_neighbours_Å": {"Sb–Cl": 3.0, "Sb–Po": 3.02}, "neighbours": {"Sb": "3 Cl at 3.00 Å and 3 Po at 3.02 Å", "Po": "3 Sb at 3.02 Å", "Cl": "3 Sb at 3.00 Å"}, "lowest_mixture_of_other_formulas": [{"formula": "Sb8Po9", "space_group": "R-3m", "share_of_atoms": 0.472, "formation_energy_eV_per_atom": -0.033, "structure_is_by_analogy": true}, {"formula": "SbCl3", "space_group": "Pnma", "share_of_atoms": 0.444, "formation_energy_eV_per_atom": -1.099, "structure_is_from": "the Materials Project"}, {"formula": "Po", "space_group": "P3_221", "share_of_atoms": 0.083, "formation_energy_eV_per_atom": -0.024, "lies_below_the_elements_reference": true, "structure_is_by_analogy": true}], "energy_above_that_mixture_meV_per_atom": -12}, "structure": {"cell": {"a": 4.222, "c": 6.151}, "sites": [["Sb", "1a", 0, 0, 0], ["Po", "1b", "1/3", "2/3", 0.2891], ["Cl", "1c", "2/3", "1/3", 0.7163]], "relaxed_in": "r²SCAN+rVV10", "before_relaxation": {"source": "a guess, made by putting other elements into another crystal's structure, with its cell estimated from like compounds, by learned potentials and a fit to DFT's volumes", "space_group": "P3m1", "cell": {"a": 4.307, "c": 5.998}, "sites": [["Sb", "1a", 0, 0, 0], ["Po", "1b", "1/3", "2/3", 0.2848], ["Cl", "1c", "2/3", "1/3", 0.7166]]}}, "notes_on_the_results": {"notes": ["With a gap as narrow as this crystal's, r²SCAN+rVV10 can put the wrong valley lowest, as it does in Ge.", "Through its 3 Cl, Sb shares corners with 6 Sb (Sb–Cl–Sb 90°). That count leaves out Po.", "The strongest bonds, judged by their lengths, form layers, and the shortest contact between those is Po–Cl at 3.58 Å.", "The formation energy is relative to rhombohedral Sb, simple cubic Po and Cl₂ molecules.", "Another structure of this formula, one built by analogy with a form of BiTeCl, in space group P6_3mc, lies 2 meV per atom above the crystal, which counts as a tie, and has nearly the same volume.", "The relaxed crystal is itself among the listed phases, one built by analogy with a form of SbTeCl.", "No moments survive from a start with parallel spins.", "The band gap is direct, at A."]}, "run_times": {"relaxation_and_ground_state": ["The learned potential PET-MAD, first guess at the structure, which DFT may not use (3 atoms): 14 s on 4 vCPUs (AMD EPYC).", "Our DFT code, r²SCAN+rVV10 single point, 2 runs (3 atoms): 9 s (144 k-points) and 27 s (108 k-points, spin-polarised) on 4 vCPUs (Intel Xeon).", "Our DFT code, r²SCAN+rVV10 relaxation, 2 runs (3 atoms): 83 s (450 k-points, 7 steps) and 2.5 min (240 k-points, 17 steps) on 4 vCPUs (Intel Xeon).", "Our DFT code, r²SCAN+rVV10 single point with band energies, 2 runs (3 atoms, 288 k-points): 20 s (bands at 15 k-points) and 30 s (bands at 192 k-points) on 4 vCPUs (Intel Xeon).", "Our DFT code, r²SCAN+rVV10+SOC single point with band energies (3 atoms, 144 k-points, bands at 9 k-points): 31 s on 4 vCPUs (Intel Xeon).", "Our DFT code, r²SCAN+rVV10+SOC single point with band energies (3 atoms, 144 k-points, with a search for the band edges over many further k-points): 27 s on 16 vCPUs (Intel Xeon).", "Together these used 32 vCPU-minutes."]}}